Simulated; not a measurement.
{"formula": "InGaBr4", "space_group": "P2/c", "property": "surface energy and band edges", "of": {"face": "(1 0 0)", "termination": "half a plane of In, with Br at 1.27 Å beneath it as cut"}, "method": {"name": "r²SCAN+rVV10 on a slab", "program": "dft"}, "notes": ["The cut leaves half of one plane on each side, and a face that ends in a whole plane can have very different values.", "The cut breaks 6.3 In–Br (3.21 to 3.42 Å) bonds per nm², for the two new faces together.", "The slab is bare and stoichiometric. A learned potential (PET-OMat) chose its cut and starting positions, from which r²SCAN+rVV10 relaxed it.", "The remaining notes are on the crystal's structure and ground state.", "The gap of a halide in r²SCAN+rVV10 is typically 25 to 35% too narrow, by our tests."], "caution": "Some of these results are doubtful; see the notes after them.", "values": {"surface_energy_J_per_m2": null, "ionisation_energy_eV": null, "electron_affinity_eV": null}, "structure": {"cell": {"a": 8.679, "b": 7.332, "c": 13.027, "beta": 106.3}, "sites": [["In", "2e", 0, 0.0888, 0.25], ["In", "2f", 0.5, 0.6211, 0.25], ["Ga", "4g", 0.2843, 0.2127, 0.047], ["Br", "4g", 0.1531, 0.4267, 0.1264], ["Br", "4g", 0.1993, 0.2622, 0.8612], ["Br", "4g", 0.21, 0.0798, 0.5858], ["Br", "4g", 0.4394, 0.2598, 0.3921]], "relaxed_in": "r²SCAN+rVV10", "starting_structure": "a calculated one from the Materials Project", "slab": {"atoms": 48, "thickness_A": 16.7, "surface_cell": {"a": 7.33, "b": 13.03, "gamma": 90.0}}}, "ground_state": {"method": "r²SCAN+rVV10", "program": "dft", "energy_above_hull_meV_per_atom": 0, "magnetic_order": "none"}, "notes_on_the_results": {"notes": ["More than 3.5 Å below the face, neighbouring atoms move 0.6 Å against each other as the slab relaxes, so it may no longer be a piece of this crystal. So its figures are unreliable, and none is given as a value."], "on_the_method": {"known_error": "None applies, since it gives no value."}}, "run_times": {"this_property": ["The learned potential PET-OMat, first guess at the structure, which DFT may not use (24 atoms): 15 s on 4 vCPUs (AMD EPYC).", "The learned potential PET-OMat, screening and relaxations of candidate slabs, 3 runs (at most 128 atoms): from 1.8 min (1 face) to 10 min (15 faces) on 16 vCPUs, summing to 16 min.", "r²SCAN+rVV10 relaxation in a fixed cell (48 atoms, 6 k-points, cell with vacuum, 7 steps): 43 s on 16 vCPUs (AMD EPYC).", "r²SCAN+rVV10 single point, 4 runs: from 15 s (24 atoms, 18 k-points) to 1.8 min (24 atoms, 24 k-points) on 4 vCPUs, summing to 3.1 min.", "r²SCAN+rVV10 relaxation in a fixed cell, 5 runs (cell with vacuum): from 40 s (72 atoms, 4 k-points, 4 steps) to 81 s (72 atoms, 4 k-points, 11 steps) on 16 vCPUs (AMD EPYC), summing to 4.2 min.", "r²SCAN+rVV10 single point, 7 runs (cell with vacuum): from 12 s (48 atoms, 2 k-points) to 30 s (72 atoms, 6 k-points) on 16 vCPUs (AMD EPYC), summing to 2.3 min.", "r²SCAN+rVV10 single point with band energies, 2 runs (72 atoms, 6 k-points, bands at 17 k-points, cell with vacuum): 61 to 92 s each on 16 vCPUs (AMD EPYC).", "HSE06 single point with band energies (24 atoms, 12 k-points, bands at 2 k-points): 26 s on 32 vCPUs (AMD EPYC).", "r²SCAN+rVV10 single point with band energies (24 atoms, 12 k-points, bands at 1 k-point): 11 s on 4 vCPUs (AMD EPYC 9R45).", "HSE06 single point, 2 runs (48 atoms, 2 k-points, cell with vacuum): 55 to 70 s each on 16 vCPUs (AMD EPYC).", "Together these used 7.9 vCPU-hours.", "These runs were for 4 cuts of its faces together."]}}